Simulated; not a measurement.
{"formula": "ZrPt8Al2", "space_group": "Immm", "property": "relaxed structure and formation energy", "method": {"name": "r²SCAN", "program": "our DFT code", "known_error": "On alloys and other crystals with few anions or none in our tests, it missed measured formation enthalpies by 0.05 eV per atom and volumes by 1.5% on average. Its competing phases and elements may have used any of our builds. Put on one zero, their energies agreed within 0.13 meV per atom in nine of ten, but about one magnetic run in fifty ended in another state."}, "notes": ["A learned potential took the relaxation's first steps, and DFT finished it. No distortion of lower symmetry was looked for, except any that an order of spins or orbitals brings, so the crystal may be unstable against one.", "The values with spin–orbit coupling rest on a further run, with no atom moved. All the others leave it out. In our tests on six compounds, our DFT code and VASP differed by 0.01 eV per atom on average in the coupling's effect on the formation energy.", "The hull is built from a list of measured and predicted phases of these elements, in the same method. Most of those were relaxed by a learned potential and then loosely by DFT, which in a few left the potential's cell as it was.", "In our tests the cohesive energies of 22 transition metals missed by 0.4 eV per atom on average, and a compound carries its elements' errors in proportion.", "The states at the Fermi level are averaged over about 0.1 eV.", "A label such as Pt1 counts that element's sites, in the structure's order.", "The formation energy is relative to ω-Zr (lower in r²SCAN than its usual form), fcc Pt and fcc Al.", "Our list of phases has no other structure of this formula, so none was compared."], "values": {"formation_energy_eV_per_atom": -0.839, "energy_above_hull_meV_per_atom": 84, "cohesive_energy_eV_per_atom": 6.14, "band_gap_eV": 0.0, "states_at_fermi_level_per_eV_per_atom": 0.52, "unenhanced_sommerfeld_coefficient_mJ_per_K2_per_mol_of_atoms": 1.24, "density_g_per_cm3": 16.33, "volume_Å3_per_atom": 15.76, "magnetic_order": "none", "formation_energy_with_spin_orbit_eV_per_atom": -0.801, "band_gap_with_spin_orbit_eV": 0.0, "states_at_fermi_level_with_spin_orbit_per_eV_per_atom": 0.56, "dimensions_of_bonding": 3, "is_polar": false, "nearest_neighbours_Å": {"Pt–Al": 2.54, "Zr–Pt": 2.72}, "neighbours": {"Zr": "12 Pt (4 at 2.72, 4 at 2.83 and 4 at 2.90 Å) [cuboctahedron]", "Pt1": "2 Al at 2.65 Å, 7 Pt (2 at 2.80, 1 at 2.84 and 4 at 2.85 Å) and 2 Zr at 2.90 Å", "Pt2": "2 Zr at 2.72 Å, 8 Pt (2 at 2.75, 2 at 2.80 and 4 at 2.82 Å) and 2 Al at 2.87 Å [cuboctahedron]", "Pt3": "3 Al (2 at 2.54 and 1 at 2.73 Å), 8 Pt at 2.75 to 3.10 Å and 1 Zr at 2.83 Å", "Al": "10 Pt at 2.54 to 2.87 Å"}, "shortest_distances_of_other_pairs_Å": {"Zr–Al": 3.91}, "lowest_mixture_of_other_formulas": [{"formula": "ZrPt6Al", "space_group": "P4/mmm", "share_of_atoms": 0.727, "formation_energy_eV_per_atom": -0.929, "structure_is_from": "Alexandria"}, {"formula": "Pt2Al", "space_group": "Pmma", "share_of_atoms": 0.273, "formation_energy_eV_per_atom": -0.906, "structure_is_from": "the Materials Project"}], "energy_above_that_mixture_meV_per_atom": 84}, "structure": {"cell": {"a": 4, "b": 7.055, "c": 12.29}, "sites": [["Zr", "2a", 0, 0, 0], ["Pt", "4h", 0, 0.2016, 0.5], ["Pt", "4j", 0.5, 0, 0.1501], ["Pt", "8l", 0, 0.2802, 0.1652], ["Al", "4i", 0, 0, 0.3179]], "relaxed_in": "r²SCAN", "before_relaxation": {"source": "a calculated one from the Alexandria database", "space_group": "Immm", "cell": {"a": 4.035, "b": 7.081, "c": 12.425}, "sites": [["Zr", "2a", 0, 0, 0], ["Pt", "4h", 0, 0.2017, 0.5], ["Pt", "4j", 0.5, 0, 0.1504], ["Pt", "8l", 0, 0.2804, 0.1652], ["Al", "4i", 0, 0, 0.3179]]}}, "notes_on_the_results": {"notes": ["No lower state came from starting with parallel spins."]}, "run_times": {"relaxation_and_ground_state": ["The learned potential PET-MAD, first guess at the structure, which DFT may not use (11 atoms): 7 s on 4 vCPUs (AMD EPYC).", "Our DFT code, r²SCAN single point, 5 runs (11 atoms): from 14 s (48 k-points, spin-polarised) to 29 s (480 k-points) on 4 vCPUs (Intel Xeon), summing to 1.8 min.", "Our DFT code, r²SCAN relaxation (11 atoms, 240 k-points, 5 steps): 15 s on 16 vCPUs (Intel Xeon).", "Our DFT code, r²SCAN single point with band energies (11 atoms, 240 k-points, bands at 233 k-points): 13 s on 16 vCPUs (Intel Xeon).", "Our DFT code, r²SCAN single point with density of states (11 atoms, 135 k-points, 1,080-point k-mesh for the density of states): 12 s on 16 vCPUs (Intel Xeon).", "Our DFT code, r²SCAN+SOC single point with density of states (11 atoms, 135 k-points, 1,080-point k-mesh for the density of states): 45 s on 16 vCPUs (Intel Xeon).", "Together these used 30 vCPU-minutes."]}}